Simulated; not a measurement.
{"formula": "NH4Sb(PO4)F·H2O", "space_group": "P-1", "property": "refractive index and optical absorption", "method": {"name": "r²SCAN+rVV10 by independent particles, moved to HSE06's gap, without excitons, local fields, phonons or spin–orbit coupling", "program": "dft", "known_error": "In our tests on 54 crystals with direct gaps over 1.2 eV, it missed the refractive index measured below the gap by 3% on average, while Abbe numbers were about a quarter too high, and absorption near the edge was often only half the measured."}, "notes": ["Local fields would lower the index and the absorption most for light polarised perpendicular to its layers. In our tests on four layered semiconductors, that index less the one within the layers was 0.2 to 0.6 too high, so a large birefringence may be half the real one, and a small one many times too small or of the wrong sign. If p, d or f levels of Sb form a band edge, spin–orbit coupling mixes them, which can shrink the spread between polarisations.", "Coordinates of k are in the reciprocal axes of the conventional cell.", "The remaining notes are on the crystal's structure and ground state.", "The gap in r²SCAN+rVV10 is typically 20 to 30% too narrow, by our tests."], "caution": "The crystal's structure or ground state is in some doubt; see the notes after the results.", "values": {"refractive_index_at_long_wavelengths": 1.67, "electronic_permittivity": 2.8, "refractive_index_at_589_nm": 1.7, "refractive_index_at_589_nm_by_polarisation": {"nearly perpendicular to the ab plane": 1.63, "at 39° from a": 1.73, "at 39° from b": 1.73}, "birefringence_at_long_wavelengths": 0.093, "birefringence_at_589_nm": 0.104, "abbe_number": 40, "onset_of_direct_absorption_at_1_per_μm_eV": 5.65, "onset_above_band_gap_eV": 0.21, "onset_of_direct_absorption_at_10_per_μm_eV": 5.72, "direct_absorption_at_589_nm_per_μm": 0, "efficiency_of_an_ideal_solar_cell_0.5_μm_thick_by_direct_absorption_percent": 0.0}, "structure": {"cell": {"a": 6.506, "b": 6.502, "c": 8.503, "alpha": 117.1, "beta": 107.19, "gamma": 90.2}, "sites": [["N", "2i", 0.2532, 0.314, 0.4987], ["H", "2i", 0.1311, 0.1738, 0.4081], ["H", "2i", 0.2445, 0.3794, 0.6324], ["H", "2i", 0.2383, 0.4431, 0.4589], ["H", "2i", 0.2264, 0.7263, 0.3305], ["H", "2i", 0.2587, 0.8441, 0.5428], ["H", "2i", 0.4057, 0.266, 0.5022], ["Sb", "2i", 0.2339, 0.2133, 0.9464], ["P", "2i", 0.2514, 0.7512, 0.0007], ["O", "2i", 0.1376, 0.8535, 0.8721], ["O", "2i", 0.1195, 0.7634, 0.1279], ["O", "2i", 0.2663, 0.4942, 0.8739], ["O", "2i", 0.2976, 0.715, 0.4448], ["O", "2i", 0.4812, 0.8918, 0.1285], ["F", "2i", 0.1201, 0.0536, 0.6715]], "relaxed_in": "r²SCAN+rVV10", "starting_structure": "a calculated one from the Open Quantum Materials Database"}, "ground_state": {"method": "r²SCAN+rVV10", "program": "dft", "energy_above_hull_meV_per_atom": 0, "magnetic_order": "none"}, "notes_on_the_results": {"notes": ["Every transition is moved up by 0.82 eV, which makes the least direct gap 5.64 eV, as in HSE06. The band gap in HSE06 is 5.43 eV, and without phonons nothing is absorbed between the two.", "The transition across r²SCAN+rVV10's least direct gap, at the zone-boundary point k = (0.5, 0.5, −0.5), is allowed: its Kane energy 2|p|²/m is 2.91 eV, as a mean over polarisations. That is summed over the 2 transitions within about 0.03 eV of the lowest. Another strong transition lies only 0.06 eV higher, and isn't counted.", "Some polarisation reaches 1 per μm at 5.64 eV, and at 6.18 eV all of them do, a spread of 0.53 eV. The first polarisation lies at 32° from b and the last nearly perpendicular to the ab plane, 85° apart.", "Up to 13 eV, the mean ε₂, smoothed by 0.1 eV, has peaks of 2.6 at 6.6 eV, 2.3 at 7.2 eV, 2.2 at 8.9 eV and 2.3 at 11.6 eV.", "The onsets share the error of HSE06's gap. In our tests on crystals other than halides to which it gave 4 to 6 eV, HSE06 missed 14 measured band gaps by 0.4 eV on average, nearly always too narrow, and 28 edges of absorption by as much, either way.", "The remaining notes are on the crystal's structure and ground state.", "The crystal's relaxation moved far from the starting structure."]}, "run_times": {"this_property": ["HSE06 single point with band energies (30 atoms, 18 k-points, bands at 8 k-points): 13 s on 16 vCPUs (AMD EPYC).", "r²SCAN+rVV10 single point with independent-particle optics (30 atoms, 72 k-points, 36-point k-mesh for the optics, 142 bands, k·p interpolation between the k-points): 17 s on 16 vCPUs (AMD EPYC).", "r²SCAN+rVV10 single point with independent-particle optics (30 atoms, 72 k-points, 1 k-point for the optics, 50 empty bands): 14 s on 16 vCPUs (AMD EPYC).", "Together these used 12 vCPU-minutes."]}}